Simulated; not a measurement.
{"formula": "La5Au", "space_group": "Cm", "property": "electric field gradients and quadrupole couplings", "method": {"name": "r²SCAN", "program": "dft", "known_error": "These runs use the DFT code's usual PAW data, as the ground state did."}, "notes": ["The gradients are for atoms at rest. Vzz is the tensor's principal value of largest size. A coupling is the size of eQVzz/h, for the isotope's tabulated quadrupole moment Q (Stone, IAEA, INDC(NDS)-0833, 2021). A site's number counts its element's sites in the structure's order.", "Spin–orbit coupling is left out, which can move the gradients at and beside Au. In our tests it moved some heavy elements' by next to nothing, and Bi's in Bi₂Se₃ by over half.", "The gradients are those of the magnetic state, whose order, uneven filling of the orbitals or slight distortion can give a site a gradient or an asymmetry that the structure's symmetry forbids. Where it makes a site's atoms differ, the largest is given. An NQR line leaves out the hyperfine field of that order, which would split it."], "caution": "Some of these results are doubtful; see the notes after them.", "values": {"sites": {"La1": {"Vzz_1e21_V_per_m2": 1.65, "asymmetry": 0.55, "isotope": "139La", "quadrupole_coupling_size_MHz": 8.2, "highest_NQR_line_MHz": 1.7}, "La2": {"Vzz_1e21_V_per_m2": 12.2, "asymmetry": 0.33, "isotope": "139La", "quadrupole_coupling_size_MHz": 60.8, "highest_NQR_line_MHz": 12.9}, "La3": {"Vzz_1e21_V_per_m2": 12.4, "asymmetry": 0.44, "isotope": "139La", "quadrupole_coupling_size_MHz": 61.9, "highest_NQR_line_MHz": 13.0}, "La4": {"Vzz_1e21_V_per_m2": 7.09, "asymmetry": 0.86, "isotope": "139La", "quadrupole_coupling_size_MHz": 35.3, "highest_NQR_line_MHz": 6.97}, "La5": {"Vzz_1e21_V_per_m2": 2.98, "asymmetry": 0.49, "isotope": "139La", "quadrupole_coupling_size_MHz": 14.9, "highest_NQR_line_MHz": 3.1}, "Au": {"Vzz_1e21_V_per_m2": 15.0, "asymmetry": 0.79, "Vzz_axis": "along b", "isotope": "197Au", "quadrupole_coupling_size_MHz": 198, "highest_NQR_line_MHz": 109}}}, "structure": {"cell": {"a": 12.888, "b": 3.834, "c": 8.996, "beta": 110.59}, "sites": [["La", "2a", 0, 0, 0], ["La", "2a", 0.0235, 0, 0.4158], ["La", "2a", 0.2918, 0, 0.1494], ["La", "2a", 0.3436, 0, 0.6104], ["La", "2a", 0.6589, 0, 0.7766], ["Au", "2a", 0.6927, 0, 0.3394]], "relaxed_in": "r²SCAN", "starting_structure": "a calculated one from the Alexandria database"}, "ground_state": {"method": "r²SCAN", "program": "dft", "energy_above_hull_meV_per_atom": null, "magnetic_order": "ferromagnetic"}, "notes_on_the_results": {"notes": ["The gradient at Au is less sure than the known error says. Those of linear gold(I) were 11 to 38% too small, and those of square-planar gold(III) up to 1.9 mm/s off, most of all where the measured one is near zero.", "At La1, La2, La3, La4 and La5, a coarser mesh of k-points may change the gradient by up to a quarter, or by 0.04 × 10²¹ V/m² where it is small.", "Where the asymmetry is near 1, Vzz's sign and axis say little.", "The remaining notes are on the crystal's structure and ground state.", "DFT often gives a metal weak moments that the real one lacks, so this one's may not be real.", "We don't give the energy above the hull, which is in doubt."]}, "run_times": {"this_property": ["r²SCAN single point with electric field gradients (6 atoms, 2,112 k-points, spin-polarised): 18 min on 16 vCPUs (Intel Xeon).", "r²SCAN single point with electric field gradients on a coarser k-mesh as a check (6 atoms, 972 k-points, spin-polarised): 6.1 min on 16 vCPUs (Intel Xeon).", "Together these used 6.4 vCPU-hours."]}}